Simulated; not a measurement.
{"formula": "Tb3Ru2Ge3", "space_group": "Cmcm", "property": "orbital make-up of the electronic states", "method": {"name": "r²SCAN, with Löwdin's projections of the states", "program": "our DFT code", "known_error": "In our tests on 61 crystals, our DFT code and VASP agreed within 0.05 eV on a centre and 1 point on a share nine times in ten, but another choice of orbitals often changes a share by 10 to 60% of itself, and typically moves a centre by 0.1 eV, or by 0.3 for an early metal's d and 0.7 for a metal's p."}, "notes": ["Our DFT code projects the states on free atoms' orbitals, made orthogonal by Löwdin's method, and our own script averages over energy, so counts and shares are approximate.", "A shell's centre is the mean energy of the middle 80% of its filled states, over all its element's atoms, and its marks are the means around their 10% and 90% points. Its count includes its share of the bonds, so a formally empty shell has one too.", "Energies are from the Fermi level, and states are counted down to −12 eV, or −17 for Tb 5d, Ge 4s and Ge 4p. A shell may have gaps between its marks, so its centre is a mean and needn't be a level. Weight in a distant band can pull a mark far out, and the centre too.", "Densities of states are of both spins, and are converged to about 5%, except beside narrow peaks and in dips. Those at the Fermi level are averaged over about 0.1 eV, so beside a steep edge they take in its tail.", "The rest of the states lies in shells that aren't named, such as most elements' outer s, or in no orbital, as between the atoms. Most metals' empty p shells aren't projected on, so their neighbours' counts and shares take in part of that weight.", "The d shell of Tb is wide enough to take in part of the neighbours' states, so its weight in the filled states and at the Fermi level can be too high.", "The remaining notes are on the crystal's structure and ground state.", "Tb is calculated as trivalent, with its 4f electrons held in the core, so their moment and levels are left out. Its PAW file is pslibrary's, regenerated with an added f projector that was set by agreement with VASP."], "structure": {"cell": {"a": 4.248, "b": 10.872, "c": 13.965}, "sites": [["Tb", "4c", 0, 0.1457, 0.25], ["Tb", "8f", 0, 0.4206, 0.1126], ["Ru", "8f", 0, 0.286, 0.5817], ["Ge", "4c", 0, 0.8339, 0.25], ["Ge", "8f", 0, 0.118, 0.0405]], "relaxed_in": "r²SCAN", "starting_structure": "a calculated one from the Materials Project"}, "values": {"filled_shells": {"Tb 5d": {"electrons_per_atom": 2.1, "centre_eV": -2.23, "lower_mark_eV": -7.0, "upper_mark_eV": -0.4}, "Ru 4d": {"electrons_per_atom": 7.4, "centre_eV": -2.16, "lower_mark_eV": -4.2, "upper_mark_eV": -0.7}, "Ge 4s": {"electrons_per_atom": 1.3, "centre_eV": -8.87, "lower_mark_eV": -10.2, "upper_mark_eV": -5.7}, "Ge 4p": {"electrons_per_atom": 2.9, "centre_eV": -2.88, "lower_mark_eV": -4.7, "upper_mark_eV": -0.8}}, "states_at_the_fermi_level_per_eV_per_atom": 0.4, "mean_states_per_eV_per_atom_in_ranges_from_the_fermi_level": {"−1.5 to 0 eV": 0.86, "−0.3 to 0 eV": 0.52, "0 to 0.3 eV": 0.32, "0 to 1.5 eV": 0.57}, "shares_at_the_fermi_level_percent": {"Tb 5d": 40, "Ru 4d": 33, "Ge 4p": 18, "Ge 4s": 2, "the rest": 7}, "states_at_the_fermi_level_per_eV_per_atom_of_its_element": {"Tb 5d": 0.42, "Ru 4d": 0.54, "Ge 4s": 0.02, "Ge 4p": 0.19}}, "ground_state": {"method": "r²SCAN", "program": "our DFT code", "energy_above_hull_meV_per_atom": 18, "magnetic_order_without_4f_moments": "none"}, "notes_on_the_results": {"notes": ["Within 1.5 eV of the Fermi level the density of states, per eV and atom and averaged over about 0.1 eV, is highest (1.26) at −1.25 eV. Within 1.5 eV of the Fermi level it is lowest (0.30) at +0.15 eV."]}, "run_times": {"this_property": ["Our DFT code, r²SCAN single point with density of states (16 atoms, 243 k-points, 1,445-point k-mesh for the density of states): 76 s on 16 vCPUs (AMD EPYC)."]}}